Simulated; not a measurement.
{"subject": "Segregation of Cl to the coincidence interface of Rh(111) with Ti(0001)", "series": ["Guests at the coincidence interface of Rh(111) with Ti(0001), in which the guest changes", "Cl at the interfaces of Rh (fcc), in which the other material or the faces that meet changes"], "method": "Plane-wave PAW r²SCAN, at a cutoff of 450 eV, with no spin–orbit coupling, zero-point energy or entropy. The periodic cell has 148 sites and one guest for every 1.00 nm² of the interface, 10.7 Å from its images. Its size is fixed, and its second interface, whose atoms are held, is 13.2 Å away across the Rh. The learned potential PET-MAD proposed forms at the interface from 72 starts. r²SCAN relaxed 13 of those forms, mostly the likeliest to be lowest. The perfect crystal, in a cell of 108 sites, was searched likewise. The starts had the guest both on sites and in holes, and an atom that it replaces goes to the perfect crystal. A guest beside a vacancy wasn't tried, and a large one may lie lower there. Nor was it tried on the sites of the Ti or inside that, where it may lie lower. Relaxations ran to 0.015 eV/Å, looser than the program's default, on 4 k-points with a Gaussian smearing of 0.25 eV. Each energy is a single point on 25 k-points, at a smearing of 0.15 eV, with a search for lower electronic states, extrapolated to no smearing. In those the program solves a few k-points and interpolates to the rest, which isn't its default, and the search's trials take a coarser mesh. The other cells' meshes are about as dense. The other methods are such single points on r²SCAN's lowest structures, scaled to their own volume of Rh: PBEsol (390 eV, lengths × 0.9943) and RPBE (390 eV, lengths × 1.0142). Neighbours are an element's atoms up to 1.25 times as far as its nearest. A Bader charge is left out where the program warned that the basins are ill-defined. A segregation energy is a form's energy less that of the guest's lowest form in the perfect crystal, so a negative one means that the interface binds it. Whether the guest would dissolve or precipitate isn't tested.", "known_errors": "In our tests on 6 cases at interfaces, twice the area moved the lowest segregation energy by 0.04 eV on average (8% of the mean size, and at most 0.11 eV), and the change in the work of separation by 0.07 eV on average (8% of the mean size, and at most 0.18 eV). Harder searches on other potentials found a form over 0.05 eV lower, in the bulk or at the interface, in none of 20 random cases, and on the faces in 4 of 20. None of those tests had a compound wire or SiO2. ", "lab_check": "Too few measurements could be compared to pass or fail our segregation energies at interfaces. Against the only one, a loosely measured enthalpy at Al's interface with Al₂O₃, r²SCAN bound the guest too weakly, by 57% of the measured size.", "clean_interface": {"method": "r²SCAN", "surface_cells_of_wire_and_partner": [16, 13], "angle_between_their_shortest_lattice_vectors_deg": 13.9, "wire_strain_percent": 0, "partner_principal_strains_percent": [1.6, 1.6], "wire_thickness_A": 13.2, "partner_thickness_A": 9.0, "wire_atoms_in_a_full_layer": 16, "wire_atoms_added_at_the_interface": 0, "wires_outer_layers": [{"atoms": 16, "spacing_from_the_partners_first_layer_A": 2.08}], "pairs_across_the_interface": {"Rh-Ti": {"shortest_A": 2.28, "within_3.62_A": {"pairs_per_nm2": 54.0, "mean_A": 2.86}}}, "work_of_separation_J_m2": 5.47, "work_of_parting_one_layer_within_the_wire_J_m2": 3.25, "found_by": "learned potentials' searches over translations and the number of the wire's atoms, with the lowest forms relaxed in r²SCAN. The orientation and termination were chosen, and the interface was kept sharp."}, "in_the_perfect_crystal": [{"form": "in place of Rh", "r²SCAN": {"site_without_the_guest": {"neighbours": "12 Rh at a mean 2.69 Å", "Voronoi_volume_A3": 13.7}, "guest_off_that_site_A": 0.48, "guest_to_neighbours_A": {"Rh": [2.37, 2.37, 2.41, 2.74, 2.74, 2.78, 2.78, 2.82, 2.82]}, "guest_Voronoi_volume_A3": 14.3, "largest_move_of_the_host_A": 0.08, "guest_Bader_charge_e": -0.4, "guest_Hirshfeld_moment_muB": 0.0}, "PBEsol": {"guest_Hirshfeld_moment_muB": 0.0}, "RPBE": {"guest_Hirshfeld_moment_muB": 0.0}}], "at_the_interface": [{"form": "in place of Rh, 1.1 Å from the plane", "such_places_per_nm2": 3.0, "r²SCAN": {"site_without_the_guest": {"neighbours": "1 Ti at a mean 2.28 Å and 9 Rh at a mean 2.69 Å", "Voronoi_volume_A3": 13.9}, "guest_off_that_site_A": 0.42, "guest_to_neighbours_A": {"Ti": [2.32], "Rh": [2.34, 2.36, 2.56, 2.57, 2.7, 2.84]}, "guest_Voronoi_volume_A3": 13.9, "largest_move_of_the_host_A": 0.19, "guest_Hirshfeld_moment_muB": 0.0, "segregation_energy_eV": -0.84}, "PBEsol": {"guest_Hirshfeld_moment_muB": 0.0}, "RPBE": {"guest_Hirshfeld_moment_muB": 0.0}}, {"form": "in place of Rh, 0.5 Å from the plane", "such_places_per_nm2": 3.0, "r²SCAN": {"site_without_the_guest": {"neighbours": "2 Ti at a mean 2.55 Å and 9 Rh at a mean 2.72 Å", "Voronoi_volume_A3": 14.0}, "guest_off_that_site_A": 0.68, "guest_to_neighbours_A": {"Ti": [2.34, 2.41, 2.55], "Rh": [2.41, 2.46, 2.7, 2.89]}, "guest_Voronoi_volume_A3": 14.6, "largest_move_of_the_host_A": 0.18, "guest_Hirshfeld_moment_muB": 0.0, "segregation_energy_eV": -0.82}}, {"form": "in place of Rh, 0.6 Å from the plane (the roomiest site)", "such_places_per_nm2": 3.0, "r²SCAN": {"site_without_the_guest": {"neighbours": "3 Ti at a mean 2.71 Å and 9 Rh at a mean 2.72 Å", "Voronoi_volume_A3": 14.1}, "guest_off_that_site_A": 0.61, "guest_to_neighbours_A": {"Ti": [2.34, 2.45, 2.56], "Rh": [2.38, 2.49, 2.86, 2.9, 2.97]}, "guest_Voronoi_volume_A3": 14.6, "largest_move_of_the_host_A": 0.13, "guest_Hirshfeld_moment_muB": 0.0, "segregation_energy_eV": -0.81}}, {"form": "in place of Rh, 0.6 Å from the plane", "such_places_per_nm2": 3.0, "r²SCAN": {"site_without_the_guest": {"neighbours": "1 Ti at a mean 2.34 Å and 9 Rh at a mean 2.71 Å", "Voronoi_volume_A3": 13.9}, "guest_off_that_site_A": 0.72, "guest_to_neighbours_A": {"Ti": [2.29, 2.5, 2.79], "Rh": [2.3, 2.31, 2.8]}, "guest_Voronoi_volume_A3": 14.4, "largest_move_of_the_host_A": 0.18, "guest_Hirshfeld_moment_muB": 0.0, "segregation_energy_eV": -0.78}}, {"form": "in place of Rh, 1.0 Å from the plane", "such_places_per_nm2": 1.0, "r²SCAN": {"site_without_the_guest": {"neighbours": "3 Ti at a mean 2.64 Å and 9 Rh at a mean 2.73 Å", "Voronoi_volume_A3": 14.0}, "guest_off_that_site_A": 0.49, "guest_to_neighbours_A": {"Ti": [2.39, 2.44, 2.48], "Rh": [2.6, 2.63, 2.64, 2.96, 2.96, 3.01, 3.12, 3.18]}, "guest_Voronoi_volume_A3": 14.8, "largest_move_of_the_host_A": 0.2, "guest_Hirshfeld_moment_muB": 0.0, "segregation_energy_eV": -0.68}}, {"form": "in place of Rh, 3.4 Å from the plane (the tightest site)", "such_places_per_nm2": 1.0, "r²SCAN": {"site_without_the_guest": {"neighbours": "12 Rh at a mean 2.69 Å", "Voronoi_volume_A3": 13.7}, "guest_off_that_site_A": 0.42, "guest_to_neighbours_A": {"Rh": [2.36, 2.47, 2.49, 2.68, 2.71, 2.73, 2.85, 2.87, 2.89]}, "guest_Voronoi_volume_A3": 14.4, "largest_move_of_the_host_A": 0.23, "guest_Bader_charge_e": -0.44, "guest_Hirshfeld_moment_muB": 0.0, "segregation_energy_eV": -0.57}}], "lowest_form": {"segregation_energy_eV": {"r²SCAN": -0.84, "PBEsol": -0.93, "RPBE": -0.77}, "agreement": "The methods agree on the sign. In r²SCAN, PBEsol and RPBE the interface binds the guest. They span 0.16 eV, or 17% of the largest."}, "cohesion": {"method": "The cell is parted between its two materials by 13 Å of vacuum, with a dipole correction, and relaxed. The change in the work of separation is the guest's energy on the faces less that in its lowest form at the interface (Rice and Wang's measure), so a positive one strengthens it and a negative one embrittles it. This is ideal brittle parting, with no plasticity, and it matters only as far as the guest gathers there. r²SCAN relaxed 5 of the potential's forms on the faces. The two materials stay joined at the cell's second interface.", "lab_check": "This sort missed its lab check, of the sign of a guest's effect on adhesion. With the guest in the lowest form that counted on either face, r²SCAN (in some cases r²SCAN+rVV10) had the right sign in 12 of 13 cases where it lowers a measured adhesion, and in 6 of 11 where it raises one (3 of 11 before we found values on oxides' faces unsound, and stopped counting them). With the guest kept on the wire's face those were 9 of 13 and 9 of 11. Most of the measurements are loose, and a bare face can be far more reactive than a real one.", "doubts": ["Some of these results are doubtful; see the notes after them."], "with_the_guest_on_the_face_of_the_wire": {"form": "added, 1.9 Å beyond the outermost plane of the face of Rh", "r²SCAN": {"guest_to_neighbours_A": {"Rh": [2.43, 2.43, 2.44]}, "largest_move_of_the_host_A": 0.06, "guest_Bader_charge_e": -0.42, "guest_Hirshfeld_moment_muB": 0.01, "change_in_work_function_eV": -0.01, "segregation_energy_eV": -5.0}, "PBEsol": {"guest_Hirshfeld_moment_muB": 0.0}, "RPBE": {"guest_Hirshfeld_moment_muB": 0.0}, "change_in_work_of_separation_eV_per_guest": {"r²SCAN": -4.15, "PBEsol": -3.97, "RPBE": -3.96}}, "with_the_guest_on_the_face_of_the_other_material": {"form": "added, 1.8 Å beyond the outermost plane of the face of Ti", "r²SCAN": {"guest_to_neighbours_A": {"Ti": [2.5, 2.5, 2.5]}, "largest_move_of_the_host_A": 0.09, "guest_Hirshfeld_moment_muB": 0.12, "change_in_work_function_eV": 0.0}, "PBEsol": {"guest_Hirshfeld_moment_muB": 0.04}, "RPBE": {"guest_Hirshfeld_moment_muB": 0.09}}, "notes_on_the_results": {"doubts": ["In r²SCAN, PBEsol and RPBE, on the faces, the cell without the guest is magnetic, and the guest can change its moments.", "The clean Rh parts more easily within itself, so this isn't where the joint would break, and its own atoms may also gain by staying on the other face."]}}, "structure": {"about": "The lowest form at the interface, relaxed in r²SCAN, in Å, from the guest outwards. The interface is normal to z.", "cell": [[10.749, 0.0, 0.0], [-5.375, 9.309, 0.0], [-5.375, 3.103, 22.149]], "atoms": "Cl 0.00 0.00 0.00; Ti 0.11 -1.06 2.07; Rh 1.49 1.79 0.20; Rh -1.35 1.91 0.25; Rh -1.40 0.25 -2.13; Rh 1.36 0.23 -2.17; Rh 2.61 -0.68 0.13; Rh -2.79 -0.45 0.26; Rh -0.04 -2.12 -2.13; Rh -1.38 -2.76 0.20; Rh 1.24 -2.93 0.12; Ti 0.74 2.11 2.35; Rh 0.02 2.58 -2.09; Ti -2.09 1.22 2.34; Ti 3.03 -0.02 2.27; Rh -2.72 -2.08 -2.06; Rh 2.65 -2.14 -2.10; Ti -2.80 -1.71 2.30; Rh 0.09 4.11 0.23; Rh -2.71 2.57 -2.08; Rh 2.71 2.58 -2.09; Ti 2.22 -2.94 2.25; Rh -0.02 1.02 -4.30; Rh 4.09 1.72 0.18; Rh -4.04 1.83 0.22; Ti -0.74 -3.82 2.25; Rh 4.00 0.20 -2.09; Rh -4.08 0.22 -2.07; Ti 1.25 0.26 4.45; Rh 1.32 -1.33 -4.30; Rh -1.38 -1.31 -4.29; Ti -1.51 -0.42 4.49; Ti -1.26 4.21 2.25; Rh -2.74 4.10 0.21; Rh 3.97 -2.96 0.20; Rh 2.75 4.13 0.22; Rh -1.37 -4.40 -2.07; Rh 1.31 -4.44 -2.09; Rh 2.68 1.01 -4.28; Rh -2.71 1.01 -4.26; Ti 0.44 -2.55 4.50; Ti -0.83 2.52 4.59; Rh 5.28 -0.60 0.21; Ti -4.84 0.57 2.27; Rh 1.34 3.35 -4.27; Rh -1.36 3.34 -4.27; Ti 1.64 4.86 2.30; Rh -0.03 -3.65 -4.29; Ti -4.09 3.40 2.34; Ti 2.13 3.15 4.56; Ti 3.39 -1.82 4.54; Ti 5.08 -2.25 2.27; Rh 4.01 -1.33 -4.27; Rh 5.35 -2.11 -2.07; Ti -2.42 -3.32 4.56; Ti -3.66 1.73 4.61; Rh 2.67 -3.66 -4.28; Rh -5.39 2.55 -2.07; Rh 4.03 -4.44 -2.08; Ti -4.46 -1.11 4.54; Rh -0.03 -0.53 -6.46; Rh 4.02 3.35 -4.27; Rh -5.39 4.09 0.22; Rh -4.05 3.33 -4.29; Rh 1.33 1.81 -6.45; Rh -1.36 1.81 -6.46; Ti 0.07 -0.93 6.83; Rh 5.36 1.01 -4.28; Rh 2.67 -0.54 -6.45; Rh -2.71 -0.53 -6.46; Ti -2.86 4.64 4.57; Ti 0.87 1.94 6.84; Rh 1.31 -2.87 -6.46; Rh -1.38 -2.87 -6.46; Ti -1.96 1.18 6.86; Rh 6.70 -2.85 0.25; Ti 2.96 -0.17 6.83; Ti -2.79 -1.63 6.88; Rh 5.36 -3.65 -4.27; Ti 2.13 -3.00 6.85; Rh 4.02 1.78 -6.45; Rh -4.04 1.79 -6.46; Ti -7.06 2.77 2.27; Ti -6.52 1.05 4.57; Rh 6.69 -1.31 -4.26; Ti 5.41 -3.98 4.53; Rh 4.01 -2.86 -6.46; Ti -1.21 4.12 6.89; Rh -0.03 -5.20 -6.46; Rh 6.72 -4.41 -2.07; Ti -5.74 3.87 4.58; Rh 5.36 -0.54 -6.46; Ti -4.89 0.54 6.90; Rh 1.32 0.25 -8.60; Rh 2.66 -5.18 -6.47; Ti -4.06 3.39 6.92; Rh -1.36 0.29 -8.63; Ti 5.03 -2.32 6.89; Rh -0.06 -2.09 -8.63; Rh -0.02 2.62 -8.63; Ti 1.31 0.26 9.09; Rh 2.62 -2.09 -8.63; Rh -2.72 -2.06 -8.66; Ti -1.51 -0.50 9.17; Rh 2.69 2.55 -8.63; Rh -2.71 2.60 -8.66; Ti -0.74 2.52 9.15; Rh 4.04 0.23 -8.63; Ti 0.38 -2.65 9.15; Rh -4.04 0.26 -8.66; Rh 6.69 -2.86 -6.46; Rh 8.04 -3.63 -4.27; Rh 1.30 -4.42 -8.66; Rh -1.37 -4.43 -8.66; Rh 5.35 -5.17 -6.46; Ti 2.06 3.09 9.17; Ti -3.49 1.67 9.16; Ti 3.39 -1.80 9.17; Ti -7.00 2.66 6.87; Ti -4.39 -1.19 9.14; Rh 5.34 -2.09 -8.66; Rh 3.98 -4.39 -8.66; Rh -5.38 2.56 -8.66; Ti 0.04 5.36 9.14; Ti -2.88 4.71 9.16; Ti -6.12 5.51 6.88; Rh 0.04 1.11 -10.82; Rh 1.21 -1.26 -10.82; Rh -1.43 -1.21 -10.91; Rh 2.69 0.94 -10.82; Ti -6.45 0.91 9.15; Rh -2.64 1.11 -10.95; Ti -5.81 3.72 9.16; Rh -0.12 -3.62 -10.95; Rh 8.04 -5.19 -6.46; Rh 3.96 -1.38 -10.91; Rh 2.56 -3.59 -10.95; Rh 6.71 -4.40 -8.66; Rh 5.39 0.96 -10.95; Ti -9.06 4.80 6.89; Rh 1.31 -5.94 -10.97; Rh 5.38 -3.61 -10.95; Rh 6.67 -1.32 -10.95; Rh 4.05 -5.86 -10.95; Ti -7.84 5.92 9.14; Rh 8.01 -3.59 -10.95; Rh 6.79 -5.93 -10.91; Rh 9.40 -6.05 -10.95"}, "notes_on_the_results": {"doubts": ["A form at the interface that relaxed about 2.7 eV lower isn't counted, since in it the guest had moved into a grain."]}, "run_times": ["relaxations with the learned potential PET-MAD, which propose the guest's sites, 3 runs (108 to 148 atoms): 111 to 766 s each on 16 vCPUs (AMD EPYC).", "r²SCAN relaxation, 23 runs (108 to 149 atoms): 100 to 1,133 s each on 8 vCPUs (AMD EPYC, Intel Xeon).", "r²SCAN single point, with a search for lower electronic states, in the DFT code, 10 runs (108 to 149 atoms): 33 to 64 s each on one H200.", "r²SCAN single point, with a search for lower electronic states, in the DFT code (108 atoms): 35 s on one H100.", "PBEsol stresses of the perfect crystal, for its lattice, in the DFT code (1 atoms): 6 s on 16 vCPUs (AMD EPYC).", "PBEsol single point, with a search for lower electronic states, in the DFT code, 7 runs (108 to 149 atoms): 20 to 50 s each on one H200.", "RPBE stresses of the perfect crystal, for its lattice, in the DFT code (1 atoms): 5 s on 16 vCPUs (AMD EPYC).", "RPBE single point, with a search for lower electronic states, in the DFT code (108 atoms): 22 s on one H100.", "RPBE single point, with a search for lower electronic states, in the DFT code, 6 runs (108 to 149 atoms): 19 to 57 s each on one H200.", "r²SCAN single point, with a search for lower electronic states, in the DFT code (148 atoms): 2,923 s on 16 vCPUs (AMD EPYC).", "r²SCAN relaxation, 4 runs (148 to 149 atoms): 29 to 36 s each on one H200.", "r²SCAN relaxation, 3 runs (148 to 149 atoms): 3,517 to 4,086 s each on 16 vCPUs (Intel Xeon).", "r²SCAN single point, with a search for lower electronic states, in the DFT code, 2 runs (149 atoms): 892 to 1,202 s each on 32 vCPUs (AMD EPYC, Intel Xeon).", "PBEsol single point, with a search for lower electronic states, in the DFT code (149 atoms): 50 s on one H100.", "RPBE single point, with a search for lower electronic states, in the DFT code (149 atoms): 1,631 s on 32 vCPUs (Intel Xeon)."]}